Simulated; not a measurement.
{"formula": "Ca3Hg2", "space_group": "P4/mbm", "property": "relaxed structure and formation energy", "method": {"name": "r²SCAN", "program": "our DFT code", "known_error": "On alloys and other crystals with few anions or none in our tests, it missed measured formation enthalpies by 0.05 eV per atom and volumes by 1.5% on average. Its competing phases and elements may have used one too. Put on one zero, their energies agreed within 0.13 meV per atom in nine of ten, but about one magnetic run in fifty ended in another state."}, "notes": ["A learned potential took the relaxation's first steps, and DFT finished it. No distortion of lower symmetry was looked for, except any that an order of spins or orbitals brings, so the crystal may be unstable against one.", "The values with spin–orbit coupling rest on a further run, with no atom moved. All the others leave it out. In our tests on six compounds, our DFT code and VASP differed by 0.01 eV per atom on average in the coupling's effect on the formation energy.", "The hull is built from a list of measured and predicted phases of these elements, in the same method. Most of those were relaxed by a learned potential and then loosely by DFT, which in a few left the potential's cell as it was.", "The states at the Fermi level are averaged over about 0.1 eV.", "A label such as Ca1 counts that element's sites, in the structure's order.", "The formation energy is relative to fcc Ca and solid Hg.", "Our list of phases has no other structure of this formula, so none was compared.", "The relaxed crystal is itself among the listed phases, one from the Materials Project."], "values": {"formation_energy_eV_per_atom": -0.512, "energy_above_hull_meV_per_atom": 0, "cohesive_energy_eV_per_atom": 1.95, "band_gap_eV": 0.0, "states_at_fermi_level_per_eV_per_atom": 0.72, "unenhanced_sommerfeld_coefficient_mJ_per_K2_per_mol_of_atoms": 1.71, "density_g_per_cm3": 5.74, "volume_Å3_per_atom": 30.16, "magnetic_order": "none", "formation_energy_with_spin_orbit_eV_per_atom": -0.571, "band_gap_with_spin_orbit_eV": 0.0, "states_at_fermi_level_with_spin_orbit_per_eV_per_atom": 0.69, "dimensions_of_bonding": 3, "is_polar": false, "nearest_neighbours_Å": {"Ca–Hg": 3.22}, "neighbours": {"Ca1": "4 Hg at 3.27 Å and 10 Ca (8 at 3.82 and 2 at 4.23 Å)", "Ca2": "6 Hg (2 at 3.22 and 4 at 3.28 Å) and 5 Ca (1 at 3.77 and 4 at 3.82 Å)", "Hg": "8 Ca (2 at 3.22, 2 at 3.27 and 4 at 3.28 Å) and 1 Hg at 3.31 Å"}, "lowest_mixture_of_other_formulas": [{"formula": "Ca2Hg", "space_group": "Pnma", "share_of_atoms": 0.6, "formation_energy_eV_per_atom": -0.449, "structure_is_from": "the Materials Project"}, {"formula": "CaHg", "space_group": "Pm-3m", "share_of_atoms": 0.4, "formation_energy_eV_per_atom": -0.604, "structure_is_from": "the Materials Project"}], "energy_above_that_mixture_meV_per_atom": -1}, "measured": ["Measured: formation enthalpy -239 kJ/mol (298 K, Knudsen effusion mass spectrometry)."], "structure": {"cell": {"a": 8.444, "c": 4.23}, "sites": [["Ca", "2a", 0, 0, 0], ["Ca", "4h", 0.1577, 0.6577, 0.5], ["Hg", "4g", 0.3615, 0.8615, 0]], "relaxed_in": "r²SCAN", "before_relaxation": {"source": "a calculated one from the Materials Project", "space_group": "P4/mbm", "cell": {"a": 8.533, "c": 4.165}, "sites": [["Ca", "2a", 0, 0, 0], ["Ca", "4h", 0.1558, 0.6558, 0.5], ["Hg", "4g", 0.3592, 0.8592, 0]]}}, "notes_on_the_results": {"notes": ["No lower state came from starting with parallel or opposed spins."]}, "run_times": {"relaxation_and_ground_state": ["The learned potential PET-MAD, first guess at the structure, which DFT may not use (10 atoms): 12 s on 4 vCPUs (Intel Xeon).", "Our DFT code, r²SCAN single point, 11 runs: from 8 s (10 atoms, 108 k-points, light settings) to 73 s (20 atoms, 54 k-points, spin-polarised, light settings) on 4 vCPUs, summing to 5.6 min.", "Our DFT code, r²SCAN relaxation (10 atoms, 126 k-points, 5 steps): 9 s on 16 vCPUs (AMD EPYC).", "Our DFT code, r²SCAN single point with band energies (10 atoms, 160 k-points, bands at 103 k-points): 21 s on 4 vCPUs (AMD EPYC 9R45).", "Our DFT code, r²SCAN single point with density of states (10 atoms, 64 k-points, 512-point k-mesh for the density of states): 20 s on 4 vCPUs (Intel Xeon).", "Our DFT code, r²SCAN+SOC single point with density of states (10 atoms, 64 k-points, 512-point k-mesh for the density of states): 21 s on 16 vCPUs (AMD EPYC).", "Together these used 34 vCPU-minutes."]}}